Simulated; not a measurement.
{"formula": "Pb2OBrF", "space_group": "Cmme", "property": "spin–orbit splittings at the band edges", "method": {"name": "r²SCAN with spin–orbit coupling", "program": "dft", "known_error": "In our tests on 11 semiconductors with no atom heavier than tellurium, r²SCAN's split-off energies were typically 5% under the measured ones (in Carrier and Wei, arXiv:cond-mat/0403409), while its gaps are usually too narrow, and its spin splittings have had only one test against measurement (Sakano et al., arXiv:1205.3005)."}, "notes": ["The bands, and so the gap, were made self-consistent with spin–orbit coupling, with no atom moved.", "The crystal has an inversion, which with time reversal keeps every level twofold, so no band's spins are split.", "Coordinates of k are in the reciprocal axes of the conventional cell.", "The remaining notes are on the crystal's structure and ground state.", "The gap in r²SCAN is typically 20 to 30% too narrow, by our tests.", "With spin–orbit coupling a gap in r²SCAN is usually too narrow, so it needn't be nearer the real one than the gap without."], "values": {"r²SCAN_gap_without_the_coupling_eV": 2.72, "r²SCAN_gap_with_the_coupling_eV": 2.54, "valence_top_at": "near k = (0.52, 0.01, 0.49)", "conduction_bottom_at": "Γ", "valence_spin_splitting_meV": 0, "valence_spin_splitting_coefficient_α_eV_Å": 0, "conduction_spin_splitting_meV": 0, "conduction_spin_splitting_coefficient_α_eV_Å": 0}, "structure": {"cell": {"a": 5.829, "b": 12.969, "c": 5.844}, "sites": [["Pb", "8m", 0, 0.0985, 0.2203], ["O", "4a", 0.25, 0, 0], ["Br", "4g", 0, 0.25, 0.7695], ["F", "4b", 0.25, 0, 0.5]], "relaxed_in": "r²SCAN", "starting_structure": "a calculated one from the Materials Project"}, "ground_state": {"method": "r²SCAN", "program": "dft", "energy_above_hull_meV_per_atom": 0, "magnetic_order": "none"}, "notes_on_the_results": {"notes": ["Without the coupling, neither edge is a threefold level that lies clear of the other bands, so no split-off energy is given."]}, "run_times": {"this_property": ["r²SCAN+SOC single point with band energies (10 atoms, 48 k-points, with a search for the band edges over many further k-points): 10 s on 16 vCPUs (AMD EPYC)."]}}